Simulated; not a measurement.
{"formula": "As2S2.833O0.167", "space_group": "P2_1/c", "property": "random alloy", "of": {"alloy": "As2(S1-xOx)3", "x": 0.056}, "method": {"name": "r²SCAN+rVV10 on a special quasirandom cell of 120 atoms, at 0 K and without the entropy of mixing; the gap is HSE06's without spin–orbit coupling, self-consistent on one k-point, plus what a dense mesh adds in the end members, and with degenerate band edges averaged", "program": "The DFT code, and icet 4.0 for the arrangement", "known_error": "In our tests on 150 semiconductors to which it gave 1 to 4 eV, HSE06 missed the measured gap by 0.3 eV on average, and was up to about 1 eV too narrow in ionic ones."}, "notes": ["A point with no name holds a band edge of an end member, and in the alloy may lie on a valley's slope.", "In our tests two codes' mixing energies differed by up to 1.3 meV per atom, which here would be 0.04 eV in the interaction parameter.", "The cell holds only 4 O atoms, so it is a rough stand-in for a random alloy.", "The distances are means over each shared site's 2 nearest atoms.", "O could take 3 kinds of site, and which it prefers wasn't sought.", "The formation energy is relative to grey As, orthorhombic S₈ and O₂ molecules.", "Coordinates of k are in the reciprocal axes of the conventional cell."], "structure": {"cell": {"a": 4.314, "b": 9.667, "c": 12.054, "beta": 110.42}, "sites": [["As", "4e", 0.0973, 0.3096, 0.2331], ["As", "4e", 0.3773, 0.1778, 0.014], [{"S": 0.944, "O": 0.056}, "4e", 0.0467, 0.7116, 0.1224], [{"S": 0.944, "O": 0.056}, "4e", 0.1685, 0.1066, 0.1526], [{"S": 0.944, "O": 0.056}, "4e", 0.3866, 0.625, 0.9014]], "relaxed_in": "r²SCAN+rVV10", "starting_structure": "one between the relaxed As2S3 and As2O3, both begun in the structure of As2S3, which is a measured one from the Crystallography Open Database"}, "values": {"band_gap_eV": 2.8, "band_gap_with_spin_orbit_eV": 2.8, "gap_type": "indirect", "valence_top_at": "zone-boundary point k = (0.5, 0, 0)", "conduction_bottom_at": "near k = (0.07, 0.29, −0.31)", "least_direct_gap_eV": 3.06, "gaps_to_the_conduction_edge_at_other_points_eV": {"Γ": 2.85, "near k = (0.03, 0, 0.38)": 2.91}, "bowing_at_this_x_eV": null, "end_members_gaps_in_this_structure_eV": {"As2S3": 2.72}, "mixing_energy_meV_per_atom": 19.1, "interaction_parameter_eV_per_shared_site": 0.607, "formation_energy_eV_per_atom": -0.215, "density_g_per_cm3": 3.43, "volume_Å3_per_atom": 23.55, "volume_above_vegards_law_percent": 1.7, "mean_nearest_neighbour_distances_Å": {"As–S": 2.28, "As–O": 1.83}}, "ground_state": {"method": "r²SCAN+rVV10", "program": "dft", "energy_above_hull_meV_per_atom": 19}, "notes_on_the_results": {"notes": ["The bowing has no value, since the end members' structures differ too much. Taken as they stand, the gaps would give 1.33 eV.", "That figure is of the gap from zone-boundary point k = (0.5, 0, 0) to near k = (0.07, 0.29, −0.31), which is 2.72 eV in As2S3 and 5.45 in As2O3.", "In the form that it relaxes to, As2O3 has a gap of 4.84 eV.", "As2O3 keeps this space group, but differs much from As2S3 in its atoms' places or its cell's shape, and the mixing energy and Vegard's law are taken from that form.", "The structure is the supercell's average, in As2S3's symmetry, and the atoms lie up to 0.64 Å from its sites. A learned potential took the relaxation's first steps, and DFT finished it."]}, "run_times": {"this_property": ["r²SCAN+rVV10 single point, 2 runs (20 atoms, 20 k-points, spin-polarised): 8 to 9 s each on 16 vCPUs (AMD EPYC).", "r²SCAN+rVV10 relaxation, 4 runs (20 atoms): from 6 s (84 k-points, 2 steps) to 18 s (20 k-points, 10 steps) on 16 vCPUs (AMD EPYC), summing to 44 s.", "r²SCAN+rVV10 single point with band energies, 3 runs (20 atoms, 20 k-points): from 9 s (bands at 37 k-points) to 14 s (bands at 72 k-points) on 16 vCPUs (AMD EPYC), summing to 34 s.", "The learned potential PET-MAD, first guess at the structure, which DFT may not use (20 atoms): 17 s on 4 vCPUs (Intel Xeon).", "r²SCAN+rVV10 single point, 3 runs (20 atoms): from 8 s (48 k-points) to 12 s (40 k-points, spin-polarised) on 16 vCPUs (Intel Xeon), summing to 29 s.", "r²SCAN+rVV10 single point (20 atoms, 48 k-points): 28 s on 4 vCPUs (Intel Xeon).", "r²SCAN+rVV10 relaxation, 5 runs: from 9 s (20 atoms, 20 k-points, 6 steps) to 2.7 min (120 atoms, 2×2×2 k-mesh, 4 steps) on 16 vCPUs, summing to 3.6 min.", "r²SCAN+rVV10 single point with band energies, 4 runs: from 6 s (20 atoms, 45 k-points, bands at 20 k-points) to 67 s (120 atoms, 1 k-point, bands at 6 k-points) on 16 vCPUs (Intel Xeon), summing to 99 s.", "r²SCAN+rVV10 single point with band energies, 2 runs (20 atoms, 6 k-points, bands at 5 k-points): 14 s each on 4 vCPUs (Intel Xeon).", "The learned potential PET-MAD, relaxations of the shaken end members, with the choice of their supercell (120 atoms): 80 s on 4 vCPUs (Intel Xeon).", "HSE06 single point with band energies, 4 runs (20 atoms, bands at 5 k-points): from 25 s (20 k-points) to 56 s (6 k-points) on 16 vCPUs (Intel Xeon), summing to 2.4 min.", "icet and the learned potential PET-MAD, search for a special quasirandom structure, and its relaxation to start DFT from (120 atoms): 2.3 min on 4 vCPUs (Intel Xeon).", "r²SCAN+rVV10 relaxation, unconverged (120 atoms, 2×2×2 k-mesh, 15 steps): 7.9 min on 16 vCPUs (Intel Xeon).", "r²SCAN+rVV10+SOC single point with band energies, 2 runs (20 atoms, 6 k-points, bands at 5 k-points): 11 to 15 s each on 16 vCPUs (Intel Xeon).", "HSE06 single point with unfolded bands (120 atoms, 1 k-point, bands at 5 k-points): 91 min on 32 vCPUs (Intel Xeon).", "Together these used 54 vCPU-hours.", "Its runs, timed or not, include those on its pure end members."]}}